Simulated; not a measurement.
{"formula": "Ca5La", "space_group": "P4/mmm", "property": "relaxed structure and formation energy", "method": {"name": "r²SCAN", "program": "dft", "known_error": "On alloys and other crystals with few anions or none in our tests, it missed measured formation enthalpies by 0.05 eV per atom and volumes by 1.5% on average. Its competing phases and elements may have used any of our builds. Put on one zero, their energies agreed within 0.13 meV per atom in nine of ten, but about one magnetic run in fifty ended in another state."}, "notes": ["A learned potential took the relaxation's first steps, and DFT finished it. No distortion of lower symmetry was looked for, except any that an order of spins or orbitals brings, so the crystal may be unstable against one.", "The hull is built from a list of measured and predicted phases of these elements, in the same method. Most of those were relaxed by a learned potential and then loosely by DFT, which in a few left the potential's cell as it was.", "The states at the Fermi level are averaged over about 0.1 eV.", "A label such as Ca1 counts that element's sites, in the structure's order.", "The formation energy is relative to fcc Ca and double hcp La.", "r²SCAN can give a metal moments that are too large, or that the real one lacks, and can choose the wrong order."], "caution": "Some of these results are doubtful; see the notes after them.", "values": {"formation_energy_eV_per_atom": 0.034, "energy_above_hull_meV_per_atom": 34, "cohesive_energy_eV_per_atom": 2.36, "band_gap_eV": 0.0, "states_at_fermi_level_per_eV_per_atom": 1.1, "unenhanced_sommerfeld_coefficient_mJ_per_K2_per_mol_of_atoms": 2.6, "density_g_per_cm3": 2.21, "volume_Å3_per_atom": 42.58, "magnetic_order": "ferromagnetic", "kind_of_order_is_decided_in_this_method": true, "net_moment_μB_per_formula_unit": 1.66, "dimensions_of_bonding": 3, "is_polar": false, "nearest_neighbours_Å": {"Ca–La": 3.85, "Ca–Ca": 3.92}, "neighbours": {"Ca1": "12 Ca (8 at 3.93 and 4 at 3.96 Å) [cuboctahedron]", "Ca2": "4 La at 3.85 Å and 8 Ca (4 at 3.92 and 4 at 3.96 Å) [cuboctahedron]", "Ca3": "12 Ca (4 at 3.92, 4 at 3.93 and 4 at 3.96 Å) [cuboctahedron]", "La": "8 Ca at 3.85 Å and 4 La at 3.96 Å [cuboctahedron]"}, "lowest_mixture_of_other_formulas": [{"formula": "Ca", "share_of_atoms": 0.833}, {"formula": "La", "share_of_atoms": 0.167}], "energy_above_that_mixture_meV_per_atom": 34}, "structure": {"cell": {"a": 3.956, "c": 16.32}, "sites": [["Ca", "1a", 0, 0, 0], ["Ca", "2g", 0, 0, 0.3377], ["Ca", "2h", 0.5, 0.5, 0.1694], ["La", "1d", 0.5, 0.5, 0.5]], "relaxed_in": "r²SCAN", "before_relaxation": {"source": "a calculated one from the Alexandria database", "space_group": "P4/mmm", "cell": {"a": 3.824, "c": 16.833}, "sites": [["Ca", "1a", 0, 0, 0], ["Ca", "2g", 0, 0, 0.3371], ["Ca", "2h", 0.5, 0.5, 0.1673], ["La", "1d", 0.5, 0.5, 0.5]]}}, "notes_on_the_results": {"notes": ["Another structure of this formula, one from Alexandria in space group P-6m2, lies 29 meV per atom below the crystal. That structure has a formation energy of 0.006 eV per atom and 42.4 Å³ per atom, and is listed with 6 atoms in its primitive cell. On its own mesh of k-points, that structure's gap is zero in r²SCAN."]}, "run_times": {"relaxation_and_ground_state": ["The learned potential PET-MAD, first guess at the structure, which DFT may not use (6 atoms): 15 s on 4 vCPUs (AMD EPYC).", "r²SCAN single point, 9 runs: from 8 s (6 atoms, 32 k-points, spin-polarised) to 45 s (12 atoms, 98 k-points, spin-polarised, light settings) on 4 vCPUs, summing to 3.5 min.", "r²SCAN single point, 3 runs (spin-polarised, light settings): from 34 s (12 atoms, 128 k-points) to 85 s (24 atoms, 64 k-points) on 16 vCPUs (Intel Xeon), summing to 3.0 min.", "r²SCAN relaxation, 6 runs (spin-polarised): from 26 s (6 atoms, 196 k-points, 6 steps) to 8.0 min (24 atoms, 128 k-points, 5 steps) on 16 vCPUs (Intel Xeon), summing to 16 min.", "r²SCAN single point with band energies (6 atoms, 512 k-points, bands at 111 k-points, spin-polarised): 16 s on 16 vCPUs (AMD EPYC).", "Together these used 5.3 vCPU-hours."]}}